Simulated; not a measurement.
{"material": "amorphous Tb₂O₃ on GaN", "family": "amorphous insulators on GaN and silicon carbide", "design": {"channel": "GaN", "host": "Tb", "guest": null, "share": 0.5, "nitrogen": 0}, "what": "one periodic stack of amorphous Tb₂O₃ and GaN(0001), with two interfaces", "formula": "Ga120Tb40H18N120O69", "method": "Quenched from the melt with the learned potential PET-MAD, and partly relaxed in r²SCAN (our DFT code) with the channel's inner planes held. The barriers use this stack's line-up, HSE06 edges for the channel, and dielectric-dependent PBE0 edges for the vibrating glass. The channel is two mirrored halves, whose backs are capped with hydrogen and face each other across a gap.", "check_against_measurements": {"summary": "Barriers for holes were compared with 18 photoemission values from three groups, mostly of simple oxides on GaN. A change of insulator within one group's values was 0.63 eV off, against 1.03 eV for predicting no change, but among the metal oxides alone it was hardly better than predicting no change. Barriers for electrons failed the same check (1.6 eV off, no better than no change), and oxynitrides, the interface's own dipole and the other properties are unchecked.", "properties": {"barrier for holes": {"bar": "missed, with an error in a change of 0.63 eV, where 0.5 was allowed and predicting no change gives 1.03", "least_change_taken_as_resolved": "0.65 eV"}}, "failed": {"barrier for electrons": "an error in a change of 1.63 eV, against a bar of 0.50 and 1.60 for predicting no change"}}, "known_limit": "Against 12 measured cases on GaN and SiC, ten of this method's conduction edges were within about 0.8 eV, as often high as low. MgO's was about 3 eV too low, and that of an oxide of Al and Ti 1.5 eV too high. So a change in the barrier for electrons between insulators was no better than predicting none. Where our DFT code holds a lanthanide's 4f shell in the core, it uses pslibrary's PAW files with an added f projector. That projector was set by agreement with VASP, so a repeat in VASP isn't wholly independent.", "caveats": ["The learned potential treated Tb as Y. DFT has Tb with its 4f shell in the core, so the edges leave out any 4f levels.", "By our own rule, a cell is partly crystallised if its cations' strongest Bragg peak is over half a perfect crystal's. Glassy ones have 0.15 to 0.4 of it, and some lie between.", "The hybrid's gaps of these glasses can miss those of real films by about 2 eV either way. Silica's is 9.9 eV against a measured 8.9 (Afanas'ev and Stesmans, 2000), and MgO's barriers on GaN are 2.3 eV for holes and 0.1 for electrons, against a measured 1.2 and 2.8 (Supardan and colleagues, 2019)."], "quench_ps": 13.8, "partly_crystallised": false, "strongest_bragg_peak_of_the_cations": 0.32, "barriers_ev": {"electrons": 0.791, "holes": 1.215}, "r2scan_gap_at_one_k_point_ev": 2.315, "largest_force_left_ev_angstrom": 0.059, "structure_from_learned_potential": {"lattice_angstrom": [[9.567, 5.524, 0.0], [-9.567, 5.524, 0.0], [0.0, 0.0, 45.848]], "sites_fractional": [["Ga", 0.9996, 0.4957, 0.6119], ["Ga", 0.1687, 0.8347, 0.6117], ["Ga", 0.0056, 0.0011, 0.6135], ["Ga", 0.1654, 0.3293, 0.6109], ["Ga", 0.3362, 0.6631, 0.6123], ["Ga", 0.3392, 0.1639, 0.6109], ["Ga", 0.5018, 0.4972, 0.612], ["Ga", 0.6692, 0.8301, 0.6122], ["Ga", 0.497, 0.9901, 0.6131], ["Ga", 0.6668, 0.3306, 0.6118], ["Ga", 0.8326, 0.6632, 0.61], ["Ga", 0.8329, 0.1623, 0.6123], ["N", 0.1677, 0.6643, 0.5991], ["N", 0.3363, 0.9961, 0.5972], ["N", 0.1702, 0.1641, 0.5982], ["N", 0.3337, 0.4968, 0.5979], ["N", 0.5018, 0.828, 0.598], ["N", 0.5029, 0.3323, 0.5973], ["N", 0.6658, 0.6636, 0.5973], ["N", 0.8372, 0.9979, 0.5988], ["N", 0.6642, 0.1612, 0.5988], ["N", 0.8344, 0.4961, 0.5977], ["N", 0.001, 0.833, 0.5981], ["N", 0.9981, 0.33, 0.5976], ["Ga", 0.167, 0.6664, 0.5558], ["Ga", 0.3342, 0.9995, 0.5551], ["Ga", 0.1669, 0.1659, 0.5555], ["Ga", 0.3337, 0.4999, 0.5554], ["Ga", 0.5003, 0.8328, 0.5555], ["Ga", 0.5006, 0.3335, 0.5552], ["Ga", 0.666, 0.6663, 0.5551], ["Ga", 0.8342, 0.9997, 0.5558], ["Ga", 0.666, 0.1656, 0.5559], ["Ga", 0.8334, 0.4991, 0.5551], ["Ga", 0.0005, 0.834, 0.5555], ["Ga", 0.9994, 0.3329, 0.5552], ["N", 0.0, 0.5, 0.5414], ["N", 0.1667, 0.8333, 0.5414], ["N", 0.0, 0.0, 0.5414], ["N", 0.1667, 0.3333, 0.5414], ["N", 0.3333, 0.6667, 0.5414], ["N", 0.3333, 0.1667, 0.5414], ["N", 0.5, 0.5, 0.5414], ["N", 0.6667, 0.8333, 0.5414], ["N", 0.5, 0.0, 0.5414], ["N", 0.6667, 0.3333, 0.5414], ["N", 0.8333, 0.6667, 0.5414], ["N", 0.8333, 0.1667, 0.5414], ["Ga", 0.0, 0.5, 0.4987], ["Ga", 0.1667, 0.8333, 0.4987], ["Ga", 0.0, 0.0, 0.4987], ["Ga", 0.1667, 0.3333, 0.4987], ["Ga", 0.3333, 0.6667, 0.4987], ["Ga", 0.3333, 0.1667, 0.4987], ["Ga", 0.5, 0.5, 0.4987], ["Ga", 0.6667, 0.8333, 0.4987], ["Ga", 0.5, 0.0, 0.4987], ["Ga", 0.6667, 0.3333, 0.4987], ["Ga", 0.8333, 0.6667, 0.4987], ["Ga", 0.8333, 0.1667, 0.4987], ["N", 0.1667, 0.6667, 0.4847], ["N", 0.3333, 1.0, 0.4847], ["N", 0.1667, 0.1667, 0.4847], ["N", 0.3333, 0.5, 0.4847], ["N", 0.5, 0.8333, 0.4847], ["N", 0.5, 0.3333, 0.4847], ["N", 0.6667, 0.6667, 0.4847], ["N", 0.8333, 1.0, 0.4847], ["N", 0.6667, 0.1667, 0.4847], ["N", 0.8333, 0.5, 0.4847], ["N", 0.0, 0.8333, 0.4847], ["N", 1.0, 0.3333, 0.4847], ["Ga", 0.1667, 0.6667, 0.442], ["Ga", 0.3333, 1.0, 0.442], ["Ga", 0.1667, 0.1667, 0.442], ["Ga", 0.3333, 0.5, 0.442], ["Ga", 0.5, 0.8333, 0.442], ["Ga", 0.5, 0.3333, 0.442], ["Ga", 0.6667, 0.6667, 0.442], ["Ga", 0.8333, 1.0, 0.442], ["Ga", 0.6667, 0.1667, 0.442], ["Ga", 0.8333, 0.5, 0.442], ["Ga", 0.0, 0.8333, 0.442], ["Ga", 1.0, 0.3333, 0.442], ["N", 0.0, 0.5, 0.4281], ["N", 0.1667, 0.8333, 0.4281], ["N", 0.0, 0.0, 0.4281], ["N", 0.1667, 0.3333, 0.4281], ["N", 0.3333, 0.6667, 0.4281], ["N", 0.3333, 0.1667, 0.4281], ["N", 0.5, 0.5, 0.4281], ["N", 0.6667, 0.8333, 0.4281], ["N", 0.5, 0.0, 0.4281], ["N", 0.6667, 0.3333, 0.4281], ["N", 0.8333, 0.6667, 0.4281], ["N", 0.8333, 0.1667, 0.4281], ["Ga", 0.0, 0.5, 0.3854], ["Ga", 0.1667, 0.8333, 0.3854], ["Ga", 0.0, 0.0, 0.3854], ["Ga", 0.1667, 0.3333, 0.3854], ["Ga", 0.3333, 0.6667, 0.3854], ["Ga", 0.3333, 0.1667, 0.3854], ["Ga", 0.5, 0.5, 0.3854], ["Ga", 0.6667, 0.8333, 0.3854], ["Ga", 0.5, 0.0, 0.3854], ["Ga", 0.6667, 0.3333, 0.3854], ["Ga", 0.8333, 0.6667, 0.3854], ["Ga", 0.8333, 0.1667, 0.3854], ["N", 0.1667, 0.6667, 0.3714], ["N", 0.3333, 1.0, 0.3714], ["N", 0.1667, 0.1667, 0.3714], ["N", 0.3333, 0.5, 0.3714], ["N", 0.5, 0.8333, 0.3714], ["N", 0.5, 0.3333, 0.3714], ["N", 0.6667, 0.6667, 0.3714], ["N", 0.8333, 1.0, 0.3714], ["N", 0.6667, 0.1667, 0.3714], ["N", 0.8333, 0.5, 0.3714], ["N", 0.0, 0.8333, 0.3714], ["N", 1.0, 0.3333, 0.3714], ["H", 0.3333, 1.0, 0.3492], ["H", 0.1667, 0.1667, 0.3492], ["H", 0.3333, 0.5, 0.3492], ["H", 0.5, 0.8333, 0.3492], ["H", 0.6667, 0.6667, 0.3492], ["H", 0.6667, 0.1667, 0.3492], ["H", 0.8333, 0.5, 0.3492], ["H", 0.0, 0.8333, 0.3492], ["H", 1.0, 0.3333, 0.3492], ["Ga", 0.0049, 0.5013, 0.9992], ["Ga", 0.1705, 0.8374, 0.001], ["Ga", 0.0007, 0.0008, 0.0012], ["Ga", 0.171, 0.334, 0.0001], ["Ga", 0.335, 0.6732, 0.9991], ["Ga", 0.3314, 0.1652, 0.9989], ["Ga", 0.4964, 0.4982, 0.998], ["Ga", 0.6674, 0.8342, 0.0083], ["Ga", 0.5065, 0.01, 1.0], ["Ga", 0.6682, 0.3418, 0.0012], ["Ga", 0.8425, 0.6706, 0.0001], ["Ga", 0.8351, 0.172, 0.9969], ["N", 0.1691, 0.6688, 0.0141], ["N", 0.3382, 0.0034, 0.0144], ["N", 0.1664, 0.1662, 0.0148], ["N", 0.3366, 0.5069, 0.0135], ["N", 0.5026, 0.8394, 0.0145], ["N", 0.4965, 0.3348, 0.0139], ["N", 0.6683, 0.6657, 0.0129], ["N", 0.8326, 0.0053, 0.0138], ["N", 0.6737, 0.1749, 0.0137], ["N", 0.8394, 0.5035, 0.0146], ["N", 0.0031, 0.8363, 0.0152], ["N", 0.001, 0.3321, 0.0131], ["Ga", 0.1666, 0.6665, 0.0565], ["Ga", 0.3338, 0.0009, 0.0565], ["Ga", 0.1674, 0.167, 0.0567], ["Ga", 0.3339, 0.501, 0.056], ["Ga", 0.4979, 0.834, 0.0575], ["Ga", 0.4988, 0.3329, 0.0563], ["Ga", 0.6667, 0.6637, 0.057], ["Ga", 0.8355, 0.0035, 0.0573], ["Ga", 0.6683, 0.168, 0.0562], ["Ga", 0.8348, 0.5002, 0.0566], ["Ga", 0.0007, 0.8335, 0.057], ["Ga", 1.0, 0.3331, 0.0559], ["N", 0.0, 0.5, 0.0706], ["N", 0.1667, 0.8333, 0.0706], ["N", 0.0, 0.0, 0.0706], ["N", 0.1667, 0.3333, 0.0706], ["N", 0.3333, 0.6667, 0.0706], ["N", 0.3333, 0.1667, 0.0706], ["N", 0.5, 0.5, 0.0706], ["N", 0.6667, 0.8333, 0.0706], ["N", 0.5, 0.0, 0.0706], ["N", 0.6667, 0.3333, 0.0706], ["N", 0.8333, 0.6667, 0.0706], ["N", 0.8333, 0.1667, 0.0706], ["Ga", 0.0, 0.5, 0.1133], ["Ga", 0.1667, 0.8333, 0.1133], ["Ga", 0.0, 0.0, 0.1133], ["Ga", 0.1667, 0.3333, 0.1133], ["Ga", 0.3333, 0.6667, 0.1133], ["Ga", 0.3333, 0.1667, 0.1133], ["Ga", 0.5, 0.5, 0.1133], ["Ga", 0.6667, 0.8333, 0.1133], ["Ga", 0.5, 0.0, 0.1133], ["Ga", 0.6667, 0.3333, 0.1133], ["Ga", 0.8333, 0.6667, 0.1133], ["Ga", 0.8333, 0.1667, 0.1133], ["N", 0.1667, 0.6667, 0.1273], ["N", 0.3333, 1.0, 0.1273], ["N", 0.1667, 0.1667, 0.1273], ["N", 0.3333, 0.5, 0.1273], ["N", 0.5, 0.8333, 0.1273], ["N", 0.5, 0.3333, 0.1273], ["N", 0.6667, 0.6667, 0.1273], ["N", 0.8333, 1.0, 0.1273], ["N", 0.6667, 0.1667, 0.1273], ["N", 0.8333, 0.5, 0.1273], ["N", 0.0, 0.8333, 0.1273], ["N", 1.0, 0.3333, 0.1273], ["Ga", 0.1667, 0.6667, 0.1699], ["Ga", 0.3333, 1.0, 0.1699], ["Ga", 0.1667, 0.1667, 0.1699], ["Ga", 0.3333, 0.5, 0.1699], ["Ga", 0.5, 0.8333, 0.1699], ["Ga", 0.5, 0.3333, 0.1699], ["Ga", 0.6667, 0.6667, 0.1699], ["Ga", 0.8333, 1.0, 0.1699], ["Ga", 0.6667, 0.1667, 0.1699], ["Ga", 0.8333, 0.5, 0.1699], ["Ga", 0.0, 0.8333, 0.1699], ["Ga", 1.0, 0.3333, 0.1699], ["N", 0.0, 0.5, 0.1839], ["N", 0.1667, 0.8333, 0.1839], ["N", 0.0, 0.0, 0.1839], ["N", 0.1667, 0.3333, 0.1839], ["N", 0.3333, 0.6667, 0.1839], ["N", 0.3333, 0.1667, 0.1839], ["N", 0.5, 0.5, 0.1839], ["N", 0.6667, 0.8333, 0.1839], ["N", 0.5, 0.0, 0.1839], ["N", 0.6667, 0.3333, 0.1839], ["N", 0.8333, 0.6667, 0.1839], ["N", 0.8333, 0.1667, 0.1839], ["Ga", 0.0, 0.5, 0.2266], ["Ga", 0.1667, 0.8333, 0.2266], ["Ga", 0.0, 0.0, 0.2266], ["Ga", 0.1667, 0.3333, 0.2266], ["Ga", 0.3333, 0.6667, 0.2266], ["Ga", 0.3333, 0.1667, 0.2266], ["Ga", 0.5, 0.5, 0.2266], ["Ga", 0.6667, 0.8333, 0.2266], ["Ga", 0.5, 0.0, 0.2266], ["Ga", 0.6667, 0.3333, 0.2266], ["Ga", 0.8333, 0.6667, 0.2266], ["Ga", 0.8333, 0.1667, 0.2266], ["N", 0.1667, 0.6667, 0.2406], ["N", 0.3333, 1.0, 0.2406], ["N", 0.1667, 0.1667, 0.2406], ["N", 0.3333, 0.5, 0.2406], ["N", 0.5, 0.8333, 0.2406], ["N", 0.5, 0.3333, 0.2406], ["N", 0.6667, 0.6667, 0.2406], ["N", 0.8333, 1.0, 0.2406], ["N", 0.6667, 0.1667, 0.2406], ["N", 0.8333, 0.5, 0.2406], ["N", 0.0, 0.8333, 0.2406], ["N", 1.0, 0.3333, 0.2406], ["H", 0.3333, 1.0, 0.2628], ["H", 0.1667, 0.1667, 0.2628], ["H", 0.3333, 0.5, 0.2628], ["H", 0.5, 0.8333, 0.2628], ["H", 0.6667, 0.6667, 0.2628], ["H", 0.6667, 0.1667, 0.2628], ["H", 0.8333, 0.5, 0.2628], ["H", 0.0, 0.8333, 0.2628], ["H", 1.0, 0.3333, 0.2628], ["Tb", 0.1728, 0.684, 0.6768], ["Tb", 0.5416, 0.7699, 0.8043], ["O", 0.5277, 0.0641, 0.9005], ["O", 0.9867, 0.9676, 0.8475], ["O", 0.3265, 0.7941, 0.7114], ["O", 0.489, 0.4791, 0.6519], ["Tb", 0.2039, 0.1896, 0.744], ["O", 0.9496, 0.8365, 0.9039], ["O", 0.9642, 0.9734, 0.9625], ["O", 0.2756, 0.4624, 0.9078], ["Tb", 0.2327, 0.5409, 0.8663], ["O", 0.8234, 0.6559, 0.6497], ["O", 0.3596, 0.1541, 0.6505], ["Tb", 0.0017, 0.3313, 0.7767], ["O", 0.6681, 0.274, 0.8487], ["Tb", 0.3277, 0.3009, 0.9276], ["O", 0.3388, 0.6571, 0.6535], ["O", 0.3129, 0.0008, 0.8446], ["O", 0.6535, 0.4736, 0.7104], ["Tb", 0.6492, 0.144, 0.6766], ["Tb", 0.1995, 0.0201, 0.6793], ["O", 0.239, 0.1658, 0.7917], ["Tb", 0.1086, 0.8597, 0.8656], ["Tb", 0.4516, 0.9751, 0.7395], ["Tb", 0.6333, 0.6198, 0.7398], ["O", 0.6798, 0.8248, 0.6527], ["O", 0.1072, 0.6531, 0.8536], ["Tb", 0.3308, 0.4093, 0.8053], ["O", 0.8339, 0.6434, 0.8486], ["O", 0.8574, 0.6642, 0.9607], ["O", 0.8224, 0.3311, 0.7045], ["O", 0.7754, 0.8464, 0.7875], ["O", 0.517, 0.1719, 0.7121], ["Tb", 0.1288, 0.6533, 0.806], ["O", 0.8283, 0.1627, 0.6525], ["O", 0.5909, 0.7503, 0.8494], ["O", 0.9965, 0.4946, 0.6536], ["O", 0.8349, 0.1726, 0.9541], ["Tb", 0.3343, 0.0331, 0.7993], ["O", 0.6706, 0.7381, 0.9169], ["O", 0.564, 0.9705, 0.8219], ["O", 0.1471, 0.3264, 0.6505], ["O", 0.0287, 0.4993, 0.9592], ["Tb", 0.6837, 0.5346, 0.9313], ["Tb", 0.3193, 0.4669, 0.6776], ["O", 0.3052, 0.6052, 0.8131], ["Tb", 0.0106, 0.6542, 0.9336], ["O", 0.7901, 0.5593, 0.7613], ["Tb", 0.2964, 0.617, 0.7427], ["Tb", 0.7124, 0.1844, 0.8107], ["O", 0.23, 0.3976, 0.7637], ["O", 0.9247, 0.1674, 0.8154], ["O", 0.9905, 0.1165, 0.7558], ["Tb", 0.7898, 0.6545, 0.8022], ["Tb", 0.7841, 0.7947, 0.8716], ["O", 0.3056, 0.1455, 0.9595], ["Tb", 0.4917, 0.3213, 0.6803], ["Tb", 0.0535, 0.3484, 0.9307], ["O", 0.4606, 0.6117, 0.7128], ["Tb", 0.7605, 0.9791, 0.7471], ["O", 0.2202, 0.3502, 0.8462], ["Tb", 0.5218, 0.8089, 0.6826], ["Tb", 0.8473, 0.8242, 0.6754], ["O", 0.2779, 0.8463, 0.7732], ["Tb", 0.1253, 0.982, 0.9324], ["Tb", 0.8344, 0.9822, 0.9294], ["O", 0.0202, 0.9998, 0.6551], ["O", 0.2604, 0.1161, 0.8971], ["Tb", 0.8315, 0.5132, 0.6801], ["O", 0.4946, 0.5014, 0.9572], ["O", 0.9332, 0.4335, 0.8118], ["O", 0.5012, 0.9619, 0.653], ["O", 0.9995, 0.7057, 0.7011], ["O", 0.7727, 0.8199, 0.7197], ["O", 0.1783, 0.8235, 0.9066], ["Tb", 0.458, 0.1821, 0.8742], ["O", 0.1783, 0.8497, 0.6517], ["O", 0.0885, 0.5678, 0.7607], ["Tb", 0.4485, 0.6411, 0.9282], ["O", 0.0239, 0.8042, 0.7946], ["O", 0.6661, 0.3316, 0.6528], ["O", 0.7817, 0.0052, 0.8828], ["O", 0.0349, 0.1503, 0.913], ["Tb", 0.875, 0.4641, 0.8609], ["Tb", 0.671, 0.2193, 0.9338], ["O", 0.3688, 0.7215, 0.9601], ["O", 0.1904, 0.335, 0.9611], ["O", 0.5316, 0.0374, 0.9605], ["O", 0.5267, 0.8263, 0.7584], ["O", 0.284, 0.2621, 0.7001], ["O", 0.0133, 0.3775, 0.8808], ["O", 0.5332, 0.1651, 0.7772], ["O", 0.5474, 0.5649, 0.7891], ["O", 0.8356, 0.4786, 0.909], ["O", 0.7873, 0.2036, 0.7627], ["Tb", 0.6947, 0.3294, 0.7429], ["O", 0.1832, 0.9855, 0.7296], ["Tb", 0.3666, 0.8858, 0.9313], ["Tb", 0.0112, 0.1776, 0.8645], ["Tb", 0.9897, 0.0123, 0.8011], ["O", 0.5284, 0.3531, 0.906], ["O", 0.4007, 0.758, 0.8956], ["O", 0.1745, 0.84, 0.9611], ["Tb", 0.566, 0.9239, 0.8685], ["Tb", 0.9899, 0.3186, 0.6793], ["Tb", 0.0642, 0.7617, 0.7467], ["O", 0.6633, 0.3628, 0.9619], ["O", 0.1636, 0.4946, 0.7037], ["O", 0.636, 0.9961, 0.7108]]}, "structure_after_r2scan": {"lattice_angstrom": [[9.567, 5.524, 0.0], [-9.567, 5.524, 0.0], [0.0, 0.0, 45.848]], "sites_fractional": [["Ga", 0.9965, 0.4962, 0.6119], ["Ga", 0.1662, 0.8369, 0.6108], ["Ga", 0.004, 0.0031, 0.6133], ["Ga", 0.1619, 0.3306, 0.6109], ["Ga", 0.3349, 0.6652, 0.6121], ["Ga", 0.3381, 0.1649, 0.6112], ["Ga", 0.4986, 0.4996, 0.6113], ["Ga", 0.6671, 0.8314, 0.6119], ["Ga", 0.494, 0.9898, 0.6128], ["Ga", 0.6646, 0.3342, 0.6115], ["Ga", 0.83, 0.6651, 0.6092], ["Ga", 0.8294, 0.1632, 0.6124], ["N", 0.1655, 0.6655, 0.5992], ["N", 0.3348, 0.9979, 0.5969], ["N", 0.1695, 0.1661, 0.5985], ["N", 0.33, 0.498, 0.5977], ["N", 0.5003, 0.8292, 0.5976], ["N", 0.5, 0.334, 0.5973], ["N", 0.6632, 0.6651, 0.5968], ["N", 0.8357, 0.9999, 0.5988], ["N", 0.6611, 0.163, 0.599], ["N", 0.8327, 0.498, 0.5974], ["N", 0.9985, 0.8351, 0.5976], ["N", 0.9945, 0.3306, 0.5975], ["Ga", 0.1667, 0.6664, 0.5559], ["Ga", 0.3343, 0.0, 0.5551], ["Ga", 0.167, 0.1663, 0.5556], ["Ga", 0.3331, 0.5, 0.5554], ["Ga", 0.5002, 0.833, 0.5554], ["Ga", 0.5001, 0.3336, 0.5551], ["Ga", 0.6656, 0.6666, 0.5549], ["Ga", 0.834, 0.0001, 0.5559], ["Ga", 0.6656, 0.1659, 0.556], ["Ga", 0.8333, 0.4993, 0.5551], ["Ga", 0.0001, 0.8344, 0.5553], ["Ga", 0.9989, 0.3329, 0.5553], ["N", 0.0, 0.5, 0.5414], ["N", 0.1667, 0.8333, 0.5414], ["N", 0.0, 0.0, 0.5414], ["N", 0.1667, 0.3333, 0.5414], ["N", 0.3333, 0.6667, 0.5414], ["N", 0.3333, 0.1667, 0.5414], ["N", 0.5, 0.5, 0.5414], ["N", 0.6667, 0.8333, 0.5414], ["N", 0.5, 0.0, 0.5414], ["N", 0.6667, 0.3333, 0.5414], ["N", 0.8333, 0.6667, 0.5414], ["N", 0.8333, 0.1667, 0.5414], ["Ga", 0.0, 0.5, 0.4987], ["Ga", 0.1667, 0.8333, 0.4987], ["Ga", 0.0, 0.0, 0.4987], ["Ga", 0.1667, 0.3333, 0.4987], ["Ga", 0.3333, 0.6667, 0.4987], ["Ga", 0.3333, 0.1667, 0.4987], ["Ga", 0.5, 0.5, 0.4987], ["Ga", 0.6667, 0.8333, 0.4987], ["Ga", 0.5, 0.0, 0.4987], ["Ga", 0.6667, 0.3333, 0.4987], ["Ga", 0.8333, 0.6667, 0.4987], ["Ga", 0.8333, 0.1667, 0.4987], ["N", 0.1667, 0.6667, 0.4847], ["N", 0.3333, 1.0, 0.4847], ["N", 0.1667, 0.1667, 0.4847], ["N", 0.3333, 0.5, 0.4847], ["N", 0.5, 0.8333, 0.4847], ["N", 0.5, 0.3333, 0.4847], ["N", 0.6667, 0.6667, 0.4847], ["N", 0.8333, 1.0, 0.4847], ["N", 0.6667, 0.1667, 0.4847], ["N", 0.8333, 0.5, 0.4847], ["N", 0.0, 0.8333, 0.4847], ["N", 1.0, 0.3333, 0.4847], ["Ga", 0.1667, 0.6667, 0.442], ["Ga", 0.3333, 1.0, 0.442], ["Ga", 0.1667, 0.1667, 0.442], ["Ga", 0.3333, 0.5, 0.442], ["Ga", 0.5, 0.8333, 0.442], ["Ga", 0.5, 0.3333, 0.442], ["Ga", 0.6667, 0.6667, 0.442], ["Ga", 0.8333, 1.0, 0.442], ["Ga", 0.6667, 0.1667, 0.442], ["Ga", 0.8333, 0.5, 0.442], ["Ga", 0.0, 0.8333, 0.442], ["Ga", 1.0, 0.3333, 0.442], ["N", 0.0, 0.5, 0.4281], ["N", 0.1667, 0.8333, 0.4281], ["N", 0.0, 0.0, 0.4281], ["N", 0.1667, 0.3333, 0.4281], ["N", 0.3333, 0.6667, 0.4281], ["N", 0.3333, 0.1667, 0.4281], ["N", 0.5, 0.5, 0.4281], ["N", 0.6667, 0.8333, 0.4281], ["N", 0.5, 0.0, 0.4281], ["N", 0.6667, 0.3333, 0.4281], ["N", 0.8333, 0.6667, 0.4281], ["N", 0.8333, 0.1667, 0.4281], ["Ga", 0.0, 0.5, 0.3854], ["Ga", 0.1667, 0.8333, 0.3854], ["Ga", 0.0, 0.0, 0.3854], ["Ga", 0.1667, 0.3333, 0.3854], ["Ga", 0.3333, 0.6667, 0.3854], ["Ga", 0.3333, 0.1667, 0.3854], ["Ga", 0.5, 0.5, 0.3854], ["Ga", 0.6667, 0.8333, 0.3854], ["Ga", 0.5, 0.0, 0.3854], ["Ga", 0.6667, 0.3333, 0.3854], ["Ga", 0.8333, 0.6667, 0.3854], ["Ga", 0.8333, 0.1667, 0.3854], ["N", 0.1667, 0.6667, 0.3714], ["N", 0.3333, 1.0, 0.3714], ["N", 0.1667, 0.1667, 0.3714], ["N", 0.3333, 0.5, 0.3714], ["N", 0.5, 0.8333, 0.3714], ["N", 0.5, 0.3333, 0.3714], ["N", 0.6667, 0.6667, 0.3714], ["N", 0.8333, 1.0, 0.3714], ["N", 0.6667, 0.1667, 0.3714], ["N", 0.8333, 0.5, 0.3714], ["N", 0.0, 0.8333, 0.3714], ["N", 1.0, 0.3333, 0.3714], ["H", 0.3333, 1.0, 0.3492], ["H", 0.1667, 0.1667, 0.3492], ["H", 0.3333, 0.5, 0.3492], ["H", 0.5, 0.8333, 0.3492], ["H", 0.6667, 0.6667, 0.3492], ["H", 0.6667, 0.1667, 0.3492], ["H", 0.8333, 0.5, 0.3492], ["H", 0.0, 0.8333, 0.3492], ["H", 1.0, 0.3333, 0.3492], ["Ga", 0.0027, 0.4989, 0.0004], ["Ga", 0.1692, 0.8345, 0.0018], ["Ga", 0.9997, 0.0008, 0.0019], ["Ga", 0.1693, 0.3336, 0.9999], ["Ga", 0.3341, 0.6718, 0.9991], ["Ga", 0.3309, 0.1652, 0.9984], ["Ga", 0.4936, 0.4966, 0.9981], ["Ga", 0.6665, 0.8335, 0.0082], ["Ga", 0.5053, 0.0075, 0.9999], ["Ga", 0.6654, 0.3395, 0.0005], ["Ga", 0.8396, 0.67, 0.9995], ["Ga", 0.8351, 0.17, 0.9973], ["N", 0.1681, 0.6665, 0.0145], ["N", 0.3373, 0.0028, 0.0142], ["N", 0.1669, 0.1667, 0.0146], ["N", 0.3346, 0.5056, 0.0135], ["N", 0.5012, 0.8379, 0.0146], ["N", 0.4956, 0.3338, 0.0137], ["N", 0.6665, 0.6645, 0.0129], ["N", 0.8317, 0.0042, 0.0143], ["N", 0.6726, 0.1738, 0.0134], ["N", 0.8363, 0.5024, 0.0141], ["N", 0.0014, 0.8345, 0.0151], ["N", 1.0, 0.3306, 0.0136], ["Ga", 0.1667, 0.6663, 0.0567], ["Ga", 0.334, 0.0012, 0.0564], ["Ga", 0.1678, 0.1674, 0.0565], ["Ga", 0.3335, 0.5008, 0.056], ["Ga", 0.4977, 0.8339, 0.0574], ["Ga", 0.4986, 0.3327, 0.0561], ["Ga", 0.6665, 0.6636, 0.0568], ["Ga", 0.8351, 0.0033, 0.0574], ["Ga", 0.6682, 0.1681, 0.056], ["Ga", 0.834, 0.5, 0.0564], ["Ga", 0.0002, 0.833, 0.057], ["Ga", 1.0, 0.3327, 0.0561], ["N", 0.0, 0.5, 0.0706], ["N", 0.1667, 0.8333, 0.0706], ["N", 0.0, 0.0, 0.0706], ["N", 0.1667, 0.3333, 0.0706], ["N", 0.3333, 0.6667, 0.0706], ["N", 0.3333, 0.1667, 0.0706], ["N", 0.5, 0.5, 0.0706], ["N", 0.6667, 0.8333, 0.0706], ["N", 0.5, 0.0, 0.0706], ["N", 0.6667, 0.3333, 0.0706], ["N", 0.8333, 0.6667, 0.0706], ["N", 0.8333, 0.1667, 0.0706], ["Ga", 0.0, 0.5, 0.1133], ["Ga", 0.1667, 0.8333, 0.1133], ["Ga", 0.0, 0.0, 0.1133], ["Ga", 0.1667, 0.3333, 0.1133], ["Ga", 0.3333, 0.6667, 0.1133], ["Ga", 0.3333, 0.1667, 0.1133], ["Ga", 0.5, 0.5, 0.1133], ["Ga", 0.6667, 0.8333, 0.1133], ["Ga", 0.5, 0.0, 0.1133], ["Ga", 0.6667, 0.3333, 0.1133], ["Ga", 0.8333, 0.6667, 0.1133], ["Ga", 0.8333, 0.1667, 0.1133], ["N", 0.1667, 0.6667, 0.1273], ["N", 0.3333, 1.0, 0.1273], ["N", 0.1667, 0.1667, 0.1273], ["N", 0.3333, 0.5, 0.1273], ["N", 0.5, 0.8333, 0.1273], ["N", 0.5, 0.3333, 0.1273], ["N", 0.6667, 0.6667, 0.1273], ["N", 0.8333, 1.0, 0.1273], ["N", 0.6667, 0.1667, 0.1273], ["N", 0.8333, 0.5, 0.1273], ["N", 0.0, 0.8333, 0.1273], ["N", 1.0, 0.3333, 0.1273], ["Ga", 0.1667, 0.6667, 0.1699], ["Ga", 0.3333, 1.0, 0.1699], ["Ga", 0.1667, 0.1667, 0.1699], ["Ga", 0.3333, 0.5, 0.1699], ["Ga", 0.5, 0.8333, 0.1699], ["Ga", 0.5, 0.3333, 0.1699], ["Ga", 0.6667, 0.6667, 0.1699], ["Ga", 0.8333, 1.0, 0.1699], ["Ga", 0.6667, 0.1667, 0.1699], ["Ga", 0.8333, 0.5, 0.1699], ["Ga", 0.0, 0.8333, 0.1699], ["Ga", 1.0, 0.3333, 0.1699], ["N", 0.0, 0.5, 0.1839], ["N", 0.1667, 0.8333, 0.1839], ["N", 0.0, 0.0, 0.1839], ["N", 0.1667, 0.3333, 0.1839], ["N", 0.3333, 0.6667, 0.1839], ["N", 0.3333, 0.1667, 0.1839], ["N", 0.5, 0.5, 0.1839], ["N", 0.6667, 0.8333, 0.1839], ["N", 0.5, 0.0, 0.1839], ["N", 0.6667, 0.3333, 0.1839], ["N", 0.8333, 0.6667, 0.1839], ["N", 0.8333, 0.1667, 0.1839], ["Ga", 0.0, 0.5, 0.2266], ["Ga", 0.1667, 0.8333, 0.2266], ["Ga", 0.0, 0.0, 0.2266], ["Ga", 0.1667, 0.3333, 0.2266], ["Ga", 0.3333, 0.6667, 0.2266], ["Ga", 0.3333, 0.1667, 0.2266], ["Ga", 0.5, 0.5, 0.2266], ["Ga", 0.6667, 0.8333, 0.2266], ["Ga", 0.5, 0.0, 0.2266], ["Ga", 0.6667, 0.3333, 0.2266], ["Ga", 0.8333, 0.6667, 0.2266], ["Ga", 0.8333, 0.1667, 0.2266], ["N", 0.1667, 0.6667, 0.2406], ["N", 0.3333, 1.0, 0.2406], ["N", 0.1667, 0.1667, 0.2406], ["N", 0.3333, 0.5, 0.2406], ["N", 0.5, 0.8333, 0.2406], ["N", 0.5, 0.3333, 0.2406], ["N", 0.6667, 0.6667, 0.2406], ["N", 0.8333, 1.0, 0.2406], ["N", 0.6667, 0.1667, 0.2406], ["N", 0.8333, 0.5, 0.2406], ["N", 0.0, 0.8333, 0.2406], ["N", 1.0, 0.3333, 0.2406], ["H", 0.3333, 1.0, 0.2628], ["H", 0.1667, 0.1667, 0.2628], ["H", 0.3333, 0.5, 0.2628], ["H", 0.5, 0.8333, 0.2628], ["H", 0.6667, 0.6667, 0.2628], ["H", 0.6667, 0.1667, 0.2628], ["H", 0.8333, 0.5, 0.2628], ["H", 0.0, 0.8333, 0.2628], ["H", 1.0, 0.3333, 0.2628], ["Tb", 0.1703, 0.6893, 0.675], ["Tb", 0.5273, 0.7716, 0.8033], ["O", 0.5191, 0.0675, 0.9007], ["O", 0.9744, 0.9699, 0.8461], ["O", 0.3131, 0.7973, 0.7109], ["O", 0.48, 0.4866, 0.6509], ["Tb", 0.1945, 0.1962, 0.7433], ["O", 0.9452, 0.8648, 0.9036], ["O", 0.9642, 0.9761, 0.9634], ["O", 0.2591, 0.4634, 0.9077], ["Tb", 0.2229, 0.5469, 0.8662], ["O", 0.8166, 0.6587, 0.6486], ["O", 0.3627, 0.1546, 0.6508], ["Tb", 0.9914, 0.3378, 0.7763], ["O", 0.6607, 0.2771, 0.8485], ["Tb", 0.2985, 0.288, 0.9251], ["O", 0.3362, 0.6623, 0.6532], ["O", 0.3114, 0.0142, 0.8431], ["O", 0.6484, 0.4864, 0.7103], ["Tb", 0.6328, 0.1489, 0.6749], ["Tb", 0.1982, 0.0227, 0.6799], ["O", 0.2221, 0.1708, 0.7915], ["Tb", 0.1126, 0.8839, 0.8674], ["Tb", 0.4311, 0.9822, 0.7382], ["Tb", 0.6253, 0.633, 0.7398], ["O", 0.6778, 0.8281, 0.652], ["O", 0.0999, 0.6616, 0.8536], ["Tb", 0.3216, 0.4116, 0.8048], ["O", 0.8178, 0.6395, 0.848], ["O", 0.8466, 0.6632, 0.9598], ["O", 0.8102, 0.3349, 0.7043], ["O", 0.7612, 0.8458, 0.7844], ["O", 0.5065, 0.184, 0.7118], ["Tb", 0.1188, 0.6581, 0.8062], ["O", 0.8166, 0.165, 0.6524], ["O", 0.5814, 0.754, 0.8486], ["O", 0.9883, 0.4954, 0.6535], ["O", 0.835, 0.167, 0.955], ["Tb", 0.3134, 0.0329, 0.7974], ["O", 0.6654, 0.7322, 0.9155], ["O", 0.5569, 0.9723, 0.8212], ["O", 0.1355, 0.3306, 0.65], ["O", 0.0176, 0.4921, 0.9605], ["Tb", 0.6651, 0.5208, 0.9306], ["Tb", 0.3084, 0.4707, 0.6775], ["O", 0.2942, 0.6074, 0.8117], ["Tb", 0.996, 0.6396, 0.9342], ["O", 0.7939, 0.5757, 0.7596], ["Tb", 0.2856, 0.6248, 0.7429], ["Tb", 0.6985, 0.1869, 0.8098], ["O", 0.2194, 0.4019, 0.7633], ["O", 0.9096, 0.169, 0.8141], ["O", 0.9785, 0.1208, 0.753], ["Tb", 0.7805, 0.6593, 0.8013], ["Tb", 0.7734, 0.7913, 0.8704], ["O", 0.3051, 0.1463, 0.9589], ["Tb", 0.4854, 0.3332, 0.6801], ["Tb", 0.0427, 0.3475, 0.9302], ["O", 0.4466, 0.6099, 0.7134], ["Tb", 0.7432, 0.9885, 0.7464], ["O", 0.2087, 0.355, 0.8457], ["Tb", 0.5268, 0.8136, 0.684], ["Tb", 0.8478, 0.8286, 0.6752], ["O", 0.2655, 0.8391, 0.7733], ["Tb", 0.1223, 0.9706, 0.9354], ["Tb", 0.8388, 0.9737, 0.9274], ["O", 0.0204, 0.0065, 0.6548], ["O", 0.2488, 0.0943, 0.8968], ["Tb", 0.8277, 0.5217, 0.6804], ["O", 0.4857, 0.4968, 0.9577], ["O", 0.9231, 0.4387, 0.8117], ["O", 0.4938, 0.9586, 0.6525], ["O", 0.9902, 0.7304, 0.6995], ["O", 0.7396, 0.8299, 0.7155], ["O", 0.1586, 0.8102, 0.9076], ["Tb", 0.4551, 0.1901, 0.8736], ["O", 0.1736, 0.8557, 0.6504], ["O", 0.0711, 0.5674, 0.76], ["Tb", 0.4417, 0.6342, 0.9275], ["O", 0.0154, 0.8163, 0.7936], ["O", 0.6619, 0.3442, 0.6523], ["O", 0.7741, 0.0124, 0.8828], ["O", 0.0406, 0.1597, 0.9115], ["Tb", 0.867, 0.468, 0.8604], ["Tb", 0.6738, 0.2075, 0.9343], ["O", 0.3653, 0.7176, 0.96], ["O", 0.1815, 0.3344, 0.9608], ["O", 0.5292, 0.0277, 0.9604], ["O", 0.5129, 0.8291, 0.7571], ["O", 0.2704, 0.2618, 0.6986], ["O", 0.0042, 0.3822, 0.8802], ["O", 0.5181, 0.1676, 0.7769], ["O", 0.5397, 0.5667, 0.7881], ["O", 0.8186, 0.4651, 0.9092], ["O", 0.7756, 0.2102, 0.762], ["Tb", 0.6834, 0.3357, 0.7423], ["O", 0.196, 0.9948, 0.7321], ["Tb", 0.3585, 0.8804, 0.9309], ["Tb", 0.9989, 0.182, 0.8631], ["Tb", 0.9767, 0.0146, 0.7996], ["O", 0.4979, 0.3718, 0.901], ["O", 0.394, 0.7585, 0.8954], ["O", 0.1689, 0.8284, 0.9621], ["Tb", 0.5595, 0.9291, 0.8681], ["Tb", 0.9782, 0.3178, 0.6802], ["Tb", 0.0507, 0.7595, 0.7466], ["O", 0.6528, 0.3506, 0.9609], ["O", 0.1527, 0.5018, 0.7033], ["O", 0.6189, 0.0078, 0.7107]]}, "definitions": "The barrier for holes is the channel's valence edge less the insulator's, and that for electrons is the insulator's conduction edge less the channel's. By our own rule, the glass's valence edge passes over one filled level for every 20 anions, which in oxides usually puts it 0.2 to 0.7 eV under the highest, and with nitrogen can put it further. Its conduction edge passes over up to as many empty levels that are spread over fewer than ten atoms.", "run_times": ["r²SCAN and HSE06 on the channel's crystal in our DFT code (4 atoms): 11 s on 16 vCPUs (Intel Xeon).", "melt, quench and vibrations of the glass with PET-MAD, 6 runs (95 atoms): 2,027 to 2,539 s each on 4 vCPUs (AMD EPYC).", "r²SCAN relaxation of the glass in our DFT code, 6 runs (95 atoms): 109 to 561 s each on 16 vCPUs (AMD EPYC, Intel Xeon).", "levels of the glass in our DFT code, once with HSE06 and twice with dielectric-dependent PBE0, 6 runs (95 atoms): 208 to 405 s each on 16 vCPUs (AMD EPYC).", "melt and quench of the insulator on the channel with PET-MAD, 10 runs (277 atoms): 827 to 2,164 s each on 16 vCPUs (AMD EPYC, Intel Xeon).", "r²SCAN relaxation of the stack in our DFT code, 10 runs (367 atoms): 367 to 754 s each on 16 vCPUs (AMD EPYC, Intel Xeon)."]}